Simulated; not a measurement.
{"formula": "ZnGa2Te4", "space_group": "I-4", "property": "point defect", "of": {"defect": "N on Te's site"}, "method": {"name": "HSE06 supercell at one k-point, with the atoms held where r²SCAN+rVV10 left them after a search in PBEsol, and corrected for its size", "program": "VASP 6.6.1, with our DFT code for the band gap and the permittivities, and pydefect 0.10.1 for the correction", "known_error": "Only two deep acceptors' levels were checked, which were 0.06 and 0.13 eV deeper than measured; it binds localised holes less deeply than our study in r²SCAN, by up to 2 eV in the widest gaps."}, "notes": ["Charges from +1 to −1 were calculated, in a supercell of 56 atoms whose images lie 11.9 Å apart. There, at one mean-value k-point, away from Γ, VASP relaxed ten defect structures with PBEsol, and then, with r²SCAN+rVV10, the best at each charge that the defect held. A relaxation stops, often at its first step in the second functional, once it is predicted to gain under 4 meV more in the first or 8 meV in the second, and that gain is counted. One that runs out of steps may have up to 50 meV left. The size correction (after Kumagai and Oba) uses a static permittivity of 11.4 to 11.9 by axis.", "Only the nearest neighbours are listed, so longer bonds may be left out.", "The remaining notes are on the crystal's structure and ground state.", "The gap in r²SCAN+rVV10 is typically 20 to 30% too narrow, by our tests.", "With spin–orbit coupling a gap in r²SCAN+rVV10 is usually too narrow, so it needn't be nearer the real one than the gap without."], "values": {"host_band_gap_eV": 1.8, "stable_charges": [0, -1], "further_charges_may_be_stable": true, "transition_levels": [{"charges": "0/-1", "above_valence_band_eV": 0.08, "below_conduction_band_eV": 1.72}]}, "structure": {"cell": {"a": 5.971, "c": 11.811}, "sites": [["Zn", "2a", 0, 0, 0], ["Ga", "2b", 0, 0, 0.5], ["Ga", "2c", 0, 0.5, 0.25], ["Te", "8g", 0.2327, 0.2645, 0.6335]], "relaxed_in": "r²SCAN+rVV10", "starting_structure": "a calculated one from the Materials Project"}, "ground_state": {"method": "r²SCAN+rVV10", "program": "our DFT code", "energy_above_hull_meV_per_atom": 0, "magnetic_order": "none"}, "notes_on_the_results": {"notes": ["VASP then ran HSE06 on two of the defect's structures and on the perfect cell, with the atoms held. Those are the states that were stable in r²SCAN or might become so, and the hybrid hasn't tested any other charge. The valence-band top is the perfect cell's highest level, moved by r²SCAN's step from its k-point to the true top, and the gap of 1.8 eV is HSE06's by our DFT code. These values leave out spin–orbit coupling, which narrows the ground state's gap by 0.27 eV.", "As the Fermi level rises through the gap, the defect's charge goes from 0 to −1. (0/−1) lies 0.08 eV above the valence-band top and 1.72 eV below the conduction-band bottom. No positive state was found to be stable in the gap (but no starting structure put a second hole into the first one's distortion).", "Counting from the valence-band top, the study from r²SCAN+rVV10's energies, in the same gap, has (0/−1) at 0.17 eV. That study's energy at a charge of 0 isn't plain r²SCAN's, whose self-interaction tends to spread a carrier. The trapped hole's energy is taken from its orbital, as calculated in the same structure without that carrier.", "At a charge of −1, it has 2 Ga at 1.89 Å and 1 Zn at 1.94 Å, where Te had 2 Ga at 2.63 Å and 1 Zn at 2.65 Å, and lies 0.6 Å off the site. At a charge of 0, with one unpaired electron and 67% of the atoms' spin on two Te, it has 2 Ga at 1.83 to 1.89 Å and 1 Zn at 1.94 Å, where Te had 2 Ga at 2.63 Å and 1 Zn at 2.65 Å, and lies 0.7 Å off the site, and one Ga atom has moved 0.7 Å towards the defect's site."]}, "run_times": {"this_property": ["Our DFT code, r²SCAN single point, 2 runs (7 atoms): 6 s (4×4×4 k-mesh) and 13 s (200 k-points) on 4 vCPUs.", "Our DFT code, r²SCAN single point with band energies, 2 runs (7 atoms, 4×4×4 k-mesh): 8 s (bands at 27 k-points) and 18 s (bands at 62 k-points) on 4 vCPUs.", "Our DFT code, HSE06 single point with band energies (7 atoms, 75 k-points, bands at 4 k-points): 1.8 min on 16 vCPUs (AMD EPYC).", "Our DFT code, r²SCAN single point with band energies (7 atoms, 5×5×5 k-mesh, bands at 4 k-points): 9 s on 4 vCPUs (AMD EPYC).", "Our DFT code, r²SCAN DFPT Γ-point phonons, permittivity and Born charges with their ground state (7 atoms, 75 k-points, 7×7×7 k-mesh for the density and further k-points of its own for the field's response): 65 s on 16 vCPUs (AMD EPYC).", "pydefect, finite-size charge corrections, 16 runs: 2 to 3 s each on 4 vCPUs, summing to 36 s.", "Its runs, timed or not, include those on the perfect crystal, and the semilocal search for the defect's structures."]}}